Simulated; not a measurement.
{"formula": "C18H17NO", "space_group": "P-1", "property": "relaxed structure and formation energy", "method": {"name": "r²SCAN+rVV10", "program": "dft", "known_error": "On molecular and organic crystals with hydrogen in our tests, none with a Hubbard U, it put 14 formation energies 0.1 eV per atom below their measured enthalpies, and made volumes 5% too small, on average. Its competing phases and elements may have used any of our builds. Put on one zero, their energies agreed within 0.13 meV per atom in nine of ten, but about one magnetic run in fifty ended in another state."}, "notes": ["The hull is built from a list of measured and predicted phases of these elements, in the same method. Most of those were relaxed by a learned potential and then loosely by DFT, which in a few left the potential's cell as it was.", "The formation energy leaves out zero-point energy, which matters with so much hydrogen.", "The cohesive energy is relative to free atoms, and not to free molecules.", "An organic compound can lie far above the hull and still keep, since its bonds change only over high barriers.", "The groups are judged by their atoms' distances, and leave out bonds to metals.", "A label such as C1 counts that element's sites, in the structure's order.", "The formation energy is relative to graphite, H₂ molecules, O₂ molecules and N₂ molecules.", "Our list of phases has no other structure of this formula, so none was compared.", "In a crystal of molecules, the gap in r²SCAN+rVV10 was typically 35 to 45% narrower than by G₀W₀ in our tests."], "values": {"formation_energy_eV_per_atom": -0.066, "energy_above_hull_meV_per_atom": 166, "cohesive_energy_eV_per_atom": 5.1, "band_gap_eV": 3.49, "gap_is_direct": false, "least_direct_gap_eV": 3.55, "density_g_per_cm3": 1.37, "volume_Å3_per_atom": 8.65, "magnetic_order": "none", "covalent_groups_of_non_metals_per_formula_unit": {"C18H17NO": 1}, "dimensions_of_bonding": 0, "is_polar": false, "nearest_neighbours_Å": {"C–H": 1.08, "C–O": 1.23, "C–C": 1.34, "C–N": 1.37}, "neighbours": {"C1 and C4": "2 H at 1.09 to 1.10 Å (106 to 109° apart) and 2 C at 1.50 to 1.53 Å (C–C–C 111 to 114°)", "C2": "2 H at 1.08 and 1.09 Å (117° apart) and 1 C at 1.34 Å", "C3, C8 and C14": "3 C at 1.34 to 1.51 Å", "C5, C6, C9, C10, C11, C13, C15, C16 and C18": "1 H at 1.08 to 1.09 Å and 2 C at 1.39 to 1.40 Å (C–C–C 119 to 122°)", "C7": "1 O at 1.23 Å, 1 N at 1.37 Å and 1 C at 1.50 Å", "C12": "2 C at 1.40 and 1.41 Å and 1 N at 1.42 Å", "C17": "2 H at 1.09 Å (107° apart), 1 N at 1.46 Å and 1 C at 1.51 Å (N–C–C 116°)", "H1, H2, H3, H4, H5, H6, H7, H8, H9, H10, H11, H12, H13, H14, H15, H16 and H17": "1 C at 1.08 to 1.10 Å", "O": "1 C at 1.23 Å", "N": "3 C (1 at 1.37, 1 at 1.42 and 1 at 1.46 Å)"}, "lowest_mixture_of_other_formulas": [{"formula": "CH4", "space_group": "I-43m", "share_of_atoms": 0.405, "formation_energy_eV_per_atom": -0.258, "structure_is_from": "the Materials Project"}, {"formula": "C", "share_of_atoms": 0.405}, {"formula": "NH3·H2O", "space_group": "Pbca", "share_of_atoms": 0.189, "formation_energy_eV_per_atom": -0.675}], "energy_above_that_mixture_meV_per_atom": 166}, "structure": {"cell": {"a": 8.224, "b": 9.032, "c": 8.868, "alpha": 97.53, "beta": 101.28, "gamma": 90.86}, "sites": [["C", "2i", 0.0244, 0.1144, 0.3155], ["C", "2i", 0.012, 0.1196, 0.8712], ["C", "2i", 0.0737, 0.0253, 0.7694], ["C", "2i", 0.0757, 0.7744, 0.5986], ["C", "2i", 0.1763, 0.5416, 0.2612], ["C", "2i", 0.2, 0.5303, 0.1091], ["C", "2i", 0.2114, 0.7135, 0.7107], ["C", "2i", 0.2387, 0.0597, 0.7364], ["C", "2i", 0.2754, 0.4627, 0.3662], ["C", "2i", 0.2763, 0.2036, 0.7069], ["C", "2i", 0.3182, 0.4372, 0.0611], ["C", "2i", 0.3654, 0.956, 0.7439], ["C", "2i", 0.394, 0.3692, 0.3177], ["C", "2i", 0.414, 0.3534, 0.1643], ["C", "2i", 0.4329, 0.2457, 0.6873], ["C", "2i", 0.4434, 0.8577, 0.3043], ["C", "2i", 0.4689, 0.7539, 0.8982], ["C", "2i", 0.4769, 1.0009, 0.2753], ["H", "2i", -0.0044, 0.6794, 0.5374], ["H", "2i", 0.0796, 0.1704, 0.2341], ["H", "2i", 0.0815, 0.2199, 0.9324], ["H", "2i", 0.1083, 0.9032, 0.1019], ["H", "2i", 0.0811, 0.6113, 0.2971], ["H", "2i", 0.1286, 0.0823, 0.4011], ["H", "2i", 0.1264, 0.5932, 0.0262], ["H", "2i", 0.1274, 0.8283, 0.5137], ["H", "2i", 0.1806, 0.2849, 0.7027], ["H", "2i", 0.2604, 0.4733, 0.486], ["H", "2i", 0.3357, 0.4304, 0.9424], ["H", "2i", 0.3201, 0.8263, 0.3186], ["H", "2i", 0.3799, 0.081, 0.2669], ["H", "2i", 0.4058, 0.6997, 0.975], ["H", "2i", 0.4586, 0.3592, 0.6689], ["H", "2i", 0.4712, 0.3087, 0.4007], ["H", "2i", 0.4607, 0.1487, 0.0316], ["O", "2i", 0.2054, 0.585, 0.7411], ["N", "2i", 0.3419, 0.8101, 0.7822]], "relaxed_in": "r²SCAN+rVV10", "before_relaxation": {"source": "a measured one from the Crystallography Open Database", "space_group": "P-1", "cell": {"a": 8.422, "b": 9.081, "c": 9.155, "alpha": 97.51, "beta": 101.04, "gamma": 90.62}, "sites": [["C", "2i", 0.0142, 0.1154, 0.3243], ["C", "2i", 0.0168, 0.1094, 0.8663], ["C", "2i", 0.0797, 0.0205, 0.7653], ["C", "2i", 0.0882, 0.774, 0.5968], ["C", "2i", 0.1762, 0.5364, 0.2562], ["C", "2i", 0.2007, 0.5247, 0.109], ["C", "2i", 0.2183, 0.7137, 0.7089], ["C", "2i", 0.2425, 0.0578, 0.7361], ["C", "2i", 0.2741, 0.4602, 0.3593], ["C", "2i", 0.277, 0.2017, 0.7074], ["C", "2i", 0.3186, 0.4329, 0.0638], ["C", "2i", 0.3674, 0.9558, 0.7434], ["C", "2i", 0.3928, 0.3686, 0.3141], ["C", "2i", 0.4141, 0.3519, 0.1655], ["C", "2i", 0.4299, 0.245, 0.6889], ["C", "2i", 0.4478, 0.8564, 0.3023], ["C", "2i", 0.4676, 0.7533, 0.8937], ["C", "2i", 0.4787, 0.9999, 0.275], ["H", "2i", 0.0175, 0.6908, 0.5374], ["H", "2i", 0.0663, 0.167, 0.256], ["H", "2i", 0.076, 0.1962, 0.9192], ["H", "2i", 0.0869, 0.9141, 0.1149], ["H", "2i", 0.093, 0.5961, 0.286], ["H", "2i", 0.1014, 0.0827, 0.4009], ["H", "2i", 0.1367, 0.5795, 0.0393], ["H", "2i", 0.1392, 0.824, 0.5266], ["H", "2i", 0.1935, 0.2714, 0.7003], ["H", "2i", 0.2602, 0.4706, 0.4607], ["H", "2i", 0.3344, 0.4253, 0.9631], ["H", "2i", 0.343, 0.8278, 0.3149], ["H", "2i", 0.3944, 0.0688, 0.2688], ["H", "2i", 0.4111, 0.7017, 0.959], ["H", "2i", 0.4505, 0.3432, 0.6704], ["H", "2i", 0.4596, 0.3172, 0.3851], ["H", "2i", 0.4702, 0.1606, 0.0427], ["O", "2i", 0.2107, 0.5861, 0.7386], ["N", "2i", 0.3452, 0.8093, 0.7793]]}}, "measured": ["Measured at 173 K: a = 8.422 Å, b = 9.081 Å, c = 9.155 Å, α = 97.51°, β = 101.04° and γ = 90.62° (Journal of Organic Chemistry, 2006; COD 4021504). The relaxed volume is 6.0% smaller. In the measured cell, the relaxed fractional coordinates put every atom but H within 0.13 Å of its measured place, and every H within 0.26 Å. A measured place of H is often rough, above all where it was found with X-rays, which hardly see H and put it too near the atom that it is bonded to."], "notes_on_the_results": {"notes": ["DFT reaches this structure both by itself and after a learned potential has taken the relaxation's first steps. No distortion of lower symmetry was looked for, except any that an order of spins or orbitals brings, so the crystal may be unstable against one.", "Its volume ends 6% smaller than in the measured structure from which it began. The calculation leaves out thermal and zero-point expansion.", "The strongest bonds, judged by their lengths, form separate C₁₈H₁₇ON groups, and the shortest contact between those is H–H at 2.36 Å. Between atoms other than H it is C–O at 3.27 Å.", "No moments survive from a start with parallel spins.", "The band gap is indirect, from a point near k = (−0.21, 0.28, 0.04) to the zone-boundary point k = (0, 0.5, −0.5). The least direct gap lies at a point near k = (0.13, 0.5, −0.21). Here k is in the reciprocal axes of the conventional cell."]}, "run_times": {"relaxation_and_ground_state": ["The learned potential PET-MAD, first guess at the structure, which DFT may not use (74 atoms): 38 s on 4 vCPUs (Intel Xeon).", "r²SCAN+rVV10 single point, 2 runs (74 atoms, spin-polarised): 25 s (16 k-points) and 30 s (18 k-points) on 16 vCPUs (Intel Xeon).", "r²SCAN+rVV10 relaxation, 5 runs (74 atoms): from 9 s (12 k-points, 3 steps) to 33 s (18 k-points, 13 steps) on 16 vCPUs, summing to 2.0 min.", "r²SCAN+rVV10 single point with band energies, 2 runs (74 atoms, 18 k-points): 23 s (bands at 78 k-points) and 30 s (bands at 52 k-points) on 16 vCPUs (AMD EPYC).", "Together these used 63 vCPU-minutes."]}}